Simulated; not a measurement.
{"formula": "MgPt3In5", "space_group": "C2/c", "property": "relaxed structure and formation energy", "method": {"name": "r²SCAN", "program": "our DFT code", "known_error": "On alloys and other crystals with few anions or none in our tests, it missed measured formation enthalpies by 0.05 eV per atom and volumes by 1.5% on average. Its competing phases and elements may have used any of our builds. Put on one zero, their energies agreed within 0.13 meV per atom in nine of ten, but about one magnetic run in fifty ended in another state."}, "notes": ["A learned potential took the relaxation's first steps, and DFT finished it. No distortion of lower symmetry was looked for, except any that an order of spins or orbitals brings, so the crystal may be unstable against one.", "The values with spin–orbit coupling rest on a further run, with no atom moved. All the others leave it out. In our tests on six compounds, our DFT code and VASP differed by 0.01 eV per atom on average in the coupling's effect on the formation energy.", "The hull is built from a list of measured and predicted phases of these elements, in the same method. Most of those were relaxed by a learned potential and then loosely by DFT, which in a few left the potential's cell as it was.", "In our tests the cohesive energies of 22 transition metals missed by 0.4 eV per atom on average, and a compound carries its elements' errors in proportion.", "The states at the Fermi level are averaged over about 0.1 eV.", "A label such as Pt1 counts that element's sites, in the structure's order.", "The formation energy is relative to hcp Mg, fcc Pt and tetragonal In.", "Our list of phases has no other structure of this formula, so none was compared."], "structure": {"cell": {"a": 14.252, "b": 6.388, "c": 9.019, "beta": 108.45}, "sites": [["Mg", "4e", 0, 0.2516, 0.25], ["Pt", "4a", 0, 0, 0], ["Pt", "8f", 0.1671, 0.4995, 0.8335], ["In", "4e", 0, 0.7498, 0.25], ["In", "8f", 0.165, 0.25, 0.5803], ["In", "8f", 0.1649, 0.2516, 0.0845]], "relaxed_in": "r²SCAN", "before_relaxation": {"source": "a calculated one from the Alexandria database", "space_group": "C2/c", "cell": {"a": 14.364, "b": 6.441, "c": 9.11, "beta": 108.27}, "sites": [["Mg", "4e", 0, 0.2516, 0.25], ["Pt", "4a", 0, 0, 0], ["Pt", "8f", 0.1667, 0.4993, 0.8335], ["In", "4e", 0, 0.7508, 0.25], ["In", "8f", 0.1649, 0.2504, 0.5804], ["In", "8f", 0.1649, 0.252, 0.0849]]}}, "values": {"formation_energy_eV_per_atom": -0.642, "energy_above_hull_meV_per_atom": 0, "cohesive_energy_eV_per_atom": 4.06, "band_gap_eV": 0.0, "states_at_fermi_level_per_eV_per_atom": 0.42, "unenhanced_sommerfeld_coefficient_mJ_per_K2_per_mol_of_atoms": 1.0, "density_g_per_cm3": 10.09, "volume_Å3_per_atom": 21.63, "magnetic_order": "none", "formation_energy_with_spin_orbit_eV_per_atom": -0.621, "band_gap_with_spin_orbit_eV": 0.0, "states_at_fermi_level_with_spin_orbit_per_eV_per_atom": 0.43, "dimensions_of_bonding": 3, "is_polar": false, "nearest_neighbours_Å": {"Pt–In": 2.74, "Mg–Pt": 2.76}, "neighbours": {"Mg": "4 Pt (2 at 2.76 and 2 at 2.77 Å) and 6 In (4 at 3.16, 1 at 3.18 and 1 at 3.21 Å)", "Pt1": "6 In (2 at 2.74, 2 at 2.75 and 2 at 2.76 Å) and 2 Mg at 2.77 Å", "Pt2": "7 In at 2.74 to 2.78 Å and 1 Mg at 2.76 Å", "In1": "4 Pt at 2.76 Å, 2 Mg at 3.18 and 3.21 Å and 4 In (2 at 3.18 and 2 at 3.19 Å)", "In2": "4 Pt (1 at 2.74, 1 at 2.75 and 2 at 2.78 Å), 1 Mg at 3.16 Å and 5 In at 3.18 to 3.22 Å", "In3": "4 Pt at 2.74 to 2.78 Å, 1 Mg at 3.16 Å and 5 In at 3.18 to 3.25 Å"}, "lowest_mixture_of_other_formulas": [{"formula": "PtIn2", "space_group": "Fm-3m", "share_of_atoms": 0.758, "formation_energy_eV_per_atom": -0.608, "structure_is_from": "the Materials Project"}, {"formula": "Mg7Pt4In5", "space_group": "P-6m2", "share_of_atoms": 0.162, "formation_energy_eV_per_atom": -0.631, "structure_is_from": "our own calculations"}, {"formula": "MgPt", "space_group": "P4/mmm", "share_of_atoms": 0.081, "formation_energy_eV_per_atom": -0.912, "structure_is_by_analogy": true}], "energy_above_that_mixture_meV_per_atom": -6}, "notes_on_the_results": {"notes": ["The relaxed crystal is itself among the listed phases, one from Alexandria.", "No lower state came from starting with parallel or opposed spins."]}, "run_times": {"relaxation_and_ground_state": ["The learned potential PET-MAD, first guess at the structure, which DFT may not use (18 atoms): 14 s on 4 vCPUs (AMD EPYC).", "Our DFT code, r²SCAN single point (18 atoms, 30 k-points, spin-polarised): 33 s on 4 vCPUs (AMD EPYC).", "Our DFT code, r²SCAN single point, 11 runs: from 7 s (18 atoms, 96 k-points, light settings) to 38 s (18 atoms, 96 k-points, spin-polarised, light settings) on 16 vCPUs, summing to 3.4 min.", "Our DFT code, r²SCAN relaxation, 2 runs (18 atoms): 24 s (240 k-points, 4 steps) and 29 s (108 k-points, 5 steps) on 16 vCPUs.", "Our DFT code, r²SCAN single point with band energies (18 atoms, 135 k-points, bands at 164 k-points): 27 s on 16 vCPUs (AMD EPYC).", "Our DFT code, r²SCAN single point with density of states (18 atoms, 50 k-points, 400-point k-mesh for the density of states): 21 s on 16 vCPUs (AMD EPYC).", "Our DFT code, r²SCAN+SOC single point with density of states (18 atoms, 50 k-points, 400-point k-mesh for the density of states): 73 s on 16 vCPUs (Intel Xeon).", "Together these used 1.7 vCPU-hours."]}}